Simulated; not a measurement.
{"formula": "W3Mo5", "space_group": "Im-3m", "property": "orbital make-up of the electronic states", "method": {"name": "r²SCAN, with Löwdin's projections of the states", "program": "our DFT code", "known_error": "In our tests on 61 crystals, our DFT code and VASP agreed within 0.05 eV on a centre and 1 point on a share nine times in ten, but another choice of orbitals often changes a share by 10 to 60% of itself, and typically moves a centre by 0.1 eV, or by 0.3 for an early metal's d and 0.7 for a metal's p."}, "notes": ["Our DFT code projects the states on free atoms' orbitals, made orthogonal by Löwdin's method, and our own script averages over energy, so counts and shares are approximate.", "A shell's centre is the mean energy of the middle 80% of its filled states, over all its element's atoms, and its marks are the means around their 10% and 90% points. Its count includes its share of the bonds, so a formally empty shell has one too.", "Energies are from the Fermi level, and states are counted down to −17 eV. A shell may have gaps between its marks, so its centre is a mean and needn't be a level. Weight in a distant band can pull a mark far out, and the centre too.", "Densities of states are of both spins, and are converged to about 5%, except beside narrow peaks and in dips. Those at the Fermi level are averaged over about 0.1 eV, so beside a steep edge they take in its tail.", "The rest of the states lies in shells that aren't named, such as most elements' outer s, or in no orbital, as between the atoms. Most metals' empty p shells aren't projected on, so their neighbours' counts and shares take in part of that weight.", "These states are calculated without spin–orbit coupling, which would split W 5d."], "values": {"filled_shells": {"W 5d": {"electrons_per_atom": 4.8, "centre_eV": -3.07, "lower_mark_eV": -5.0, "upper_mark_eV": -1.3}, "Mo 4d": {"electrons_per_atom": 5.2, "centre_eV": -3.02, "lower_mark_eV": -5.0, "upper_mark_eV": -1.1}}, "states_at_the_fermi_level_per_eV_per_atom": 0.47, "mean_states_per_eV_per_atom_in_ranges_from_the_fermi_level": {"−1.5 to 0 eV": 0.55, "−0.3 to 0 eV": 0.52, "0 to 0.3 eV": 0.44, "0 to 1.5 eV": 0.8}, "shares_at_the_fermi_level_percent": {"Mo 4d": 62, "W 5d": 25, "the rest": 13}, "states_at_the_fermi_level_per_eV_per_atom_of_its_element": {"W 5d": 0.31, "Mo 4d": 0.46}}, "structure": {"cell": {"a": 6.315}, "sites": [["W", "6b", 0, 0.5, 0.5], ["Mo", "2a", 0, 0, 0], ["Mo", "8c", 0.25, 0.25, 0.25]], "relaxed_in": "r²SCAN", "starting_structure": "a calculated one from the Alexandria database"}, "ground_state": {"method": "r²SCAN", "program": "our DFT code", "energy_above_hull_meV_per_atom": 6, "magnetic_order": "none"}, "notes_on_the_results": {"notes": ["Within 1.5 eV of the Fermi level the density of states, per eV and atom and averaged over about 0.1 eV, is highest (1.19) at the upper end of that range. Within 1.5 eV of the Fermi level it is lowest (0.38) at −0.60 eV."]}, "run_times": {"this_property": ["Our DFT code, r²SCAN single point with density of states (8 atoms, 8×8×8 k-mesh, 15×15×15 k-mesh for the density of states): 38 s on 4 vCPUs (Intel Xeon)."]}}